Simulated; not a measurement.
{"formula": "CaPdPt3B", "space_group": "P6/mmm", "property": "electric field gradients and quadrupole couplings", "method": {"name": "r²SCAN", "program": "our DFT code", "known_error": "These runs use's own PAW data, which differ from the ground state's."}, "notes": ["The gradients are for atoms at rest. Vzz is the tensor's principal value of largest size. A coupling is the size of eQVzz/h, for the isotope's tabulated quadrupole moment Q (Stone, IAEA, INDC(NDS)-0833, 2021). A site's number counts its element's sites in the structure's order.", "Spin–orbit coupling is left out, which can move the gradients at and beside Pt. In our tests it moved some heavy elements' by next to nothing, and Bi's in Bi₂Se₃ by over half.", "We haven't compared a gradient at Pt with measurement, so the known error doesn't cover it."], "caution": "Some of these results are doubtful; see the notes after them.", "structure": {"cell": {"a": 5.441, "c": 7.577}, "sites": [["Ca", "1a", 0, 0, 0], ["Ca", "1b", 0, 0, 0.5], ["Pd", "2c", "1/3", "2/3", 0], ["Pt", "6i", 0.5, 0, 0.3012], ["B", "2d", "1/3", "2/3", 0.5]], "relaxed_in": "r²SCAN", "starting_structure": "a calculated one from the Open Quantum Materials Database"}, "values": {"sites": {"Ca1": {"Vzz_1e21_V_per_m2": 2.72, "asymmetry": 0.0, "isotope": "43Ca", "quadrupole_coupling_size_MHz": 2.68, "highest_NQR_line_MHz": 0.574}, "Ca2": {"Vzz_1e21_V_per_m2": 1.83, "asymmetry": 0.0, "isotope": "43Ca", "quadrupole_coupling_size_MHz": 1.81, "highest_NQR_line_MHz": 0.388}, "Pd": {"Vzz_1e21_V_per_m2": -5.15, "asymmetry": 0.0, "isotope": "105Pd", "quadrupole_coupling_size_MHz": 82.2, "highest_NQR_line_MHz": 24.7}, "Pt": {"Vzz_1e21_V_per_m2": -23.9, "asymmetry": 0.58, "Vzz_axis": "at right angles to c"}, "B": {"Vzz_1e21_V_per_m2": -0.47, "asymmetry": 0.0, "isotope": "11B", "quadrupole_coupling_size_MHz": 0.463, "highest_NQR_line_MHz": 0.232}}}, "ground_state": {"method": "r²SCAN", "program": "our DFT code", "energy_above_hull_meV_per_atom": 0, "magnetic_order": "none"}, "notes_on_the_results": {"notes": ["By Löwdin's projections in our DFT code, Pt's d orbitals hold 8.93 electrons, and dxy + dx²−y² − (dxz + dyz)/2 − dz² is +0.18, with z along the axis of Vzz. These counts move charge from anions to cations, so they compare only between sites with like neighbours, and to about 0.03 electron. A positive imbalance makes Vzz more positive, but uneven p orbitals, which aren't counted, often outweigh it.", "The gradient at Pd and Pt is what is left of large parts that cancel. In our repeats of gradients over 0.3 × 10²¹ V/m² that passed our other checks, our DFT code's and VASP's sizes differed by over a quarter at 3 of 36 sites of Pd.", "At Ca1, Ca2, Pd and B, a coarser mesh of k-points may change the gradient by up to a quarter, or by 0.04 × 10²¹ V/m² where it is small."]}, "run_times": {"this_property": ["Our DFT code, r²SCAN single point with electric field gradients (12 atoms, 1,296 k-points): 77 s on 4 vCPUs (Intel Xeon).", "Our DFT code, r²SCAN single point with electric field gradients on a coarser k-mesh as a check (12 atoms, 567 k-points): 24 s on 4 vCPUs (Intel Xeon).", "Our DFT code, r²SCAN single point (12 atoms, 567 k-points): 19 s on 4 vCPUs (AMD EPYC).", "Together these used 8.0 vCPU-minutes."]}}